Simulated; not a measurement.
{"step": "Ru(C2H5)Cp(CO)2* + O* → Ru(cyclo[CCHCHCHCH])(C2H5)(CO)2* + OH*", "covered_by": "O*, 12 in the cell, or 7.5 a nm²", "abbreviations": {"Cp": "cyclopentadienyl, C5H5"}, "face": "Ru(0001)", "about": "Part of a network of reactions for the thermal atomic layer deposition of Ru on itself. The slab was cut from the crystal at rev-vdW-DF2's lattice (a = 2.711, c = 4.276 Å), and is 6.4 Å thick, with its lowest 50% of atoms held. In rev-vdW-DF2's tests of this slab with Cl, CO and an adatom, a finer k-mesh than the energies' moved an energy of adsorption by up to 0.01 eV (0.5%), a wider cell (where the site was the same) by 0.01 eV (0.6%), and more held layers by 0.07 eV (3.3%), where the percentages are of those energies' mean size.", "method": "Plane-wave PAW DFT in our DFT code. rev-vdW-DF2 made the structures and vibrations, from starts that learned potentials proposed, and r²SCAN+rVV10, optB88-vdW and RPBE are single points on those structures. optB88-vdW is close kin to rev-vdW-DF2, so their agreement shows little. RPBE has no dispersion, so it binds large fragments too weakly, to the slab and to each other. A star marks what is adsorbed. Energies are electronic, with no zero-point energy unless they say so. PET-MAD ran with D3 dispersion. The slab is Ru100, with its lowest 50 atoms held, in a cell of 1.59 nm² by 25 Å, with a dipole correction. Its k-mesh is 2×2 shifted for structures and 3×3 shifted for energies, which are extrapolated from a Gaussian smearing of 0.2 eV. Each energy had a search for lower electronic states. rev-vdW-DF2's also tested for a magnet, and the other methods have spin only where it found one. In a bond or a structure the slab's atoms are marked (s) and the layer's (l), and z is from the slab's highest atom under the layer alone. Atoms count as bonded within 1.22 times the sum of their covalent radii plus 0.1 Å, and hollows of different stacking aren't told apart. Wavenumbers are with the slab held still, so by the reduced mass the stretch of a bond to one of its atoms is too low, by up to about half where that atom is much the lighter. The layer is held still too, so the stretch of a heavy atom's bond to one of its light atoms can be several times too low. The layer's copies are spectators, and whatever the equation names is added to them. Every structure has that same count, which stay whole on the slab but are arranged anew, and its energy is taken against the layer alone, as its own search arranged it, which needn't be the lowest way. What is added can squeeze the spectators into the rest of a small cell, which can cost more than on a wide face at this coverage. Only a metal atom that is added, bare or in a complex, may bond to spectators, and not if one of its ligands is their like. Any other bond to one counts as another species, and so as another step. Whether such a layer would form, or last at a process's temperature, isn't tested here. Each reactant and product is at its lowest found, in a cell of its own with the whole layer. But Ru(C2H5)Cp(CO)2* was sought by landing the free molecule, so a lower form may lie behind a barrier. A path may pass through such a form, and the values still count from the given one.", "the_layer_alone_in_rev-vdW-DF2": {"copies_by_their_bonds": {"O to 3 Ru": 12}}, "search": "The learned potential PET-MAD began 18 scans and 40 guesses with the bonds half made, tried tops in 112 further arrangements of the spectators, and refined the lowest. DFT tried 3 of its lowest paths, and a lower one may exist. Moves between sites, of the spectators too, are taken to be faster than the step.", "known_errors": ["Against 15 barriers of small molecules on Ru, Rh, Ir and NiAl, derived from measurements (three are those of functionals that match molecular beams, one of them RPBE), the mean absolute error was 0.41 eV (46% of the mean size) in rev-vdW-DF2, 0.50 (55%) in r²SCAN+rVV10, 0.35 (39%) in optB88-vdW and 0.16 (18%) in RPBE. On average rev-vdW-DF2 put the 7 from the gas 0.56 eV (77%) too low, the 5 splittings on the surface 0.29 eV (31%) too low and the 3 recombinations 0.28 eV (22%) too high. In rev-vdW-DF2, 29 differences between them of over 0.2 eV (0.87 on average) were 58% off, and 86% had the right sign. So rev-vdW-DF2 missed our pass mark (0.2 eV and 25%, with differences under 50% off and 85% right in sign). RPBE met it. Trends between faces are barely tested. No measured case had a halogen, a precursor or a large ligand, or was on Mo or a silicide.", "In all 26 whole reactions that were checked against tabulated enthalpies (of metal halides, carbonyls and RuO₄), all four methods put the way from the gaseous precursor to the film too far uphill, by a mean 1.6 to 1.9 eV a molecule (47% to 57% of the mean size). Their spread doesn't show this error, and how it's shared among the steps is unknown.", "That check is of clean faces. Among spectators only two values were checked, water's binding among O on Ru and CO's barrier to burning among O on Rh (with 0.44 of a layer, against the measured 0.5), and the mean absolute error was 0.18 eV (20% of the mean size) in rev-vdW-DF2, 0.33 (37%) in r²SCAN+rVV10, 0.18 (21%) in optB88-vdW and 0.27 (30%) in RPBE. These are too few for a pass.", "A lower arrangement may exist. A fragment that is no step's reactant has seldom had such a start.", "Of 161 random states and tops on covered faces, a search twice as long from another seed found one lower by over 0.1 eV for 29 (18%), by 1.12 eV at most, and only a higher one for 25. It found one for 1 of the 2 that had none.", "In 14 random cases with no spin in the narrower cells, VASP's r²SCAN+rVV10 gave the saddles' heights over their two ends within 0.008 eV of this program's on average (1.0% of their mean size), and 0.04 eV at worst."], "outcome": "The top is a saddle that was converged on DFT's forces, with a negative curvature along its mode. DFT relaxations from its two sides gave the structures before and after it. Those could stop at 0.05 eV/Å, so either may be a shelf and no true minimum.", "top_above_the_reactants_eV": {"covered": {"rev-vdW-DF2": 0.83, "r²SCAN+rVV10": 0.84, "optB88-vdW": 0.91, "RPBE": 1.09, "range": "0.26 eV, 28% of their mean size (0.08 eV without RPBE)"}, "clean": {"rev-vdW-DF2": 1.16, "r²SCAN+rVV10": 1.24, "optB88-vdW": 1.21, "RPBE": 1.38}}, "rise_of_the_top_from_the_clean_face_eV": {"rev-vdW-DF2": 1.03, "r²SCAN+rVV10": 1.22, "optB88-vdW": 1.02, "RPBE": 1.02, "range": "0.20 eV, 19% of their mean size (0.20 eV without RPBE)", "signs": "agree"}, "rates": {"about": "By transition-state theory, at kT/h over the highest in free energy of the top and the two sides, with no tunnelling, diffusion or count of equivalent paths. Where two fragments meet, a constant is per site, and is to be multiplied by both coverages. The adsorbate's atoms vibrate harmonically on a rigid slab, with imaginary modes and those under 50 cm⁻¹ raised to that, which understates the entropy of what is loosely bound. They leave out the layer's own vibrations and the entropy of its arrangements. The products apart have no energy here, so no rise to them is counted.", "°C": [200, 300, 400], "forward": {"rev-vdW-DF2_zero_point_change_to_the_top_eV": -0.15, "rev-vdW-DF2_prefactor_over_the_top_at_300_°C_per_s": "2.1e+12", "log10_rate_constant_per_s": {"rev-vdW-DF2": [5.0, 6.3, 7.2], "r²SCAN+rVV10": [4.9, 6.2, 7.2], "optB88-vdW": [4.2, 5.6, 6.7], "RPBE": [2.2, 4.0, 5.3], "range": [2.8, 2.3, 1.9], "range_without_RPBE": [0.8, 0.7, 0.5]}}}, "in_rev-vdW-DF2": {"apart": {"Ru(C2H5)Cp(CO)2*": "Ru to 3 Ru; C to 3 Ru (×2); O to 1 Ru (×2)", "O*": "O to 3 Ru"}, "along_the_path": {"before": {"eV_against_the_top_on_the_structures_mesh": -0.79, "parting_C17–H18_Å": 1.1, "forming_H18–O23_Å": 2.7, "bonded": "Ru to 3 Ru; C to 3 Ru (×2); O to 1 Ru (×2); O to 3 Ru"}, "top": {"eV_against_the_top_on_the_structures_mesh": 0.0, "parting_C17–H18_Å": 1.29, "forming_H18–O23_Å": 1.42, "bonded": "Ru to 3 Ru; C to 1 Ru; C to 3 Ru (×2); O to 1 Ru (×2); O to 2 Ru"}, "after": {"eV_against_the_top_on_the_structures_mesh": -0.92, "parting_C17–H18_Å": 2.38, "forming_H18–O23_Å": 0.98, "bonded": "Ru to 3 Ru; C to 1 Ru; C to 3 Ru (×2); O to 1 Ru (×2); O to 2 Ru"}}, "at_the_top": {"bonds_to_the_slab_Å": {"Ru1–Ru(s)": [2.74, 2.74, 2.86], "C17–Ru(s)": [2.31], "C19–Ru(s)": [2.23, 2.24, 2.3], "O20–Ru(s)": [2.17], "C21–Ru(s)": [2.19, 2.23, 2.3], "O22–Ru(s)": [2.17], "O23–Ru(s)": [2.0, 2.0]}, "own_bonds_Å": {"Ru1–C2": 2.24, "C2–C5": 1.51, "Ru1–C9": 2.34, "Ru1–C11": 2.23, "C9–C11": 1.42, "Ru1–C13": 2.24, "C11–C13": 1.44, "Ru1–C15": 2.35, "C13–C15": 1.41, "Ru1–C17": 2.44, "C9–C17": 1.46, "C15–C17": 1.45, "C17–H18": 1.29, "Ru1–C19": 1.98, "C19–O20": 1.24, "Ru1–C21": 1.99, "C21–O22": 1.24}, "bader_charge_e": -1.22, "bader_charges_e": {"Ru1": 0.7, "C2": -0.11, "C5": 0.03, "C9": -0.09, "C11": -0.1, "C13": -0.1, "C15": -0.09, "C17": -0.31, "C19": 0.46, "O20": -1.05, "C21": 0.44, "O22": -1.04, "O23": -0.82}, "work_function_eV": {"the_layer_alone": 6.06, "with_it": 5.14}, "wavenumbers_cm-1": "1026i 69 74 91 99 127 141 154 159 183 191 221 241 266 282 302 317 326 334 337 369 376 407 409 422 434 466 562 571 575 618 704 817 824 839 846 902 914 940 967 1004 1021 1030 1053 1089 1103 1141 1176 1226 1230 1280 1345 1359 1391 1397 1430 1441 1448 1474 1491 2927 2979 2991 3020 3047 3128 3136 3145 3172", "to_the_nearest_spectators_Å": ["H16–O(l) 2.36", "H10–O(l) 2.45", "O23–O(l) 2.81"], "structure_Å": "Ru1 0.00 0.00 2.23; C2 -0.13 1.75 3.62; H3 -1.15 1.67 4.01; H4 -0.09 2.64 2.97; C5 0.91 1.86 4.72; H6 1.94 1.78 4.35; H7 0.81 2.86 5.17; H8 0.76 1.13 5.52; C9 -1.14 -1.92 2.94; H10 -2.19 -2.11 2.71; C11 -0.67 -1.14 4.03; H12 -1.29 -0.67 4.78; C13 0.77 -1.16 3.99; H14 1.45 -0.71 4.70; C15 1.17 -1.94 2.87; H16 2.20 -2.16 2.61; C17 -0.01 -2.44 2.18; H18 -0.02 -3.67 1.82; C19 1.48 1.14 1.56; O20 2.47 1.74 2.00; C21 -1.56 1.03 1.53; O22 -2.53 1.65 1.99; O23 -0.02 -5.06 1.55; Ru(s) 1.34 -0.42 -0.13; Ru(s) -0.01 1.86 0.05; Ru(s) -1.36 -0.42 -0.11; Ru(s) -0.02 -2.67 -0.12; Ru(s) 2.69 1.94 -0.15; Ru(s) -2.71 1.94 -0.15; Ru(s) -1.28 -5.08 -0.01; Ru(s) 1.25 -5.08 -0.01; O(l) 4.07 -1.98 1.18; O(l) -4.09 -1.98 1.18; O(l) 2.66 -4.30 1.17"}}, "notes": ["Some of the clean face's values are from a cell of another width."], "doubts": ["Some of these results are doubtful; see the notes after them."], "notes_on_the_results": {"doubts": ["In rev-vdW-DF2 1 of 6 starts of Ru(C2H5)Cp(CO)2* didn't stay as they were. The lowest of those became Ru(C2H5)Cp(CO)* + CO*, 0.02 eV below the given state, which may be short-lived."]}, "run_times": ["a search for a fragment's layers with the learned potential PET-MAD (137 atoms): 3,325 s on 16 vCPUs (AMD EPYC).", "anneals by molecular dynamics, and relaxations with a learned potential, and not DFT (112 atoms): 113 s on one shared H100.", "relaxations with a learned potential, and not DFT (112 atoms): 1 s on one shared H100.", "rev-vdW-DF2 relaxation of a slab in our DFT code, 4 runs (112 atoms): 83 to 99 s each on 16 vCPUs (AMD EPYC).", "rev-vdW-DF2 single point on a slab in our DFT code, with a search for lower electronic states, 3 runs (112 atoms): 46 to 923 s each on 16 vCPUs (AMD EPYC).", "a search for a fragment's poses with the learned potential PET-MAD (122 atoms): 853 s on 16 vCPUs (AMD EPYC).", "a search for a step's saddles with the learned potential PET-MAD, 2 runs (123 to 135 atoms): 956 to 2,228 s each on 16 vCPUs (AMD EPYC, Intel Xeon).", "a search for a fragment's poses among spectators with the learned potential PET-MAD (134 atoms): 793 s on 16 vCPUs (AMD EPYC).", "rev-vdW-DF2 search for a saddle and its ends in our DFT code, with the learned potential PET-MAD choosing the steps (135 atoms): 3,161 s on 16 vCPUs (Intel Xeon).", "r²SCAN+rVV10 single point on a slab in our DFT code, with a search for lower electronic states, 2 runs (112 to 135 atoms): 363 to 906 s each on 16 vCPUs (AMD EPYC, Intel Xeon).", "optB88-vdW single point on a slab in our DFT code, with a search for lower electronic states, 2 runs (112 to 135 atoms): 110 to 121 s each on 16 vCPUs (AMD EPYC).", "RPBE single point on a slab in our DFT code, with a search for lower electronic states, 2 runs (112 to 135 atoms): 75 to 223 s each on 16 vCPUs (AMD EPYC, Intel Xeon).", "a run of our DFT code that needed more memory (135 atoms): 1,258 s on 16 vCPUs (Intel Xeon).", "rev-vdW-DF2 single point on a slab in our DFT code, with a search for lower electronic states (135 atoms): 1,496 s on 32 vCPUs (Intel Xeon).", "rev-vdW-DF2 force constants of an adsorbate by finite differences in our DFT code, 4 runs (135 atoms): 2,605 to 4,490 s each on 16 vCPUs (Intel Xeon)."]}